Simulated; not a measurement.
{"formula": "Sc2RuAl", "space_group": "P4/mmm", "property": "electric field gradients and quadrupole couplings", "method": {"name": "r²SCAN", "program": "dft", "known_error": "In our tests on 74 crystals, 83 quadrupole couplings of various elements lay typically 10% from the measured ones, and within 25% four times in five, though small ones can be far off."}, "notes": ["The gradients are for atoms at rest. Vzz is the tensor's principal value of largest size. A coupling is the size of eQVzz/h, for the isotope's tabulated quadrupole moment Q (Stone, IAEA, INDC(NDS)-0833, 2021)."], "caution": "Some of these results are doubtful; see the notes after them.", "values": {"sites": {"Sc": {"Vzz_1e21_V_per_m2": 0.4, "asymmetry": 0.0, "isotope": "45Sc", "quadrupole_coupling_size_MHz": 2.12, "highest_NQR_line_MHz": 0.455}, "Ru": {"Vzz_1e21_V_per_m2": 4.06, "asymmetry": 0.0, "isotope": "101Ru", "quadrupole_coupling_size_MHz": 45.2, "highest_NQR_line_MHz": 13.6}, "Al": {"Vzz_1e21_V_per_m2": -0.24, "asymmetry": 0.0, "Vzz_axis": "along c", "isotope": "27Al", "quadrupole_coupling_size_MHz": 0.855, "highest_NQR_line_MHz": 0.256}}}, "structure": {"cell": {"a": 3.294, "c": 6.596}, "sites": [["Sc", "2g", 0, 0, 0.2272], ["Ru", "1c", 0.5, 0.5, 0], ["Al", "1d", 0.5, 0.5, 0.5]], "relaxed_in": "r²SCAN", "starting_structure": "a calculated one from the Open Quantum Materials Database"}, "ground_state": {"method": "r²SCAN", "program": "dft", "energy_above_hull_meV_per_atom": 0, "magnetic_order": "none"}, "notes_on_the_results": {"notes": ["By Löwdin's projections, Al's p orbital along the axis of Vzz holds 0.91 electrons, and the two across it 0.84 each on average. These counts move charge from anions to cations, so they compare only between sites with like neighbours, and to about 0.03 electron. In our tests an imbalance of under 0.2 electron followed the gradient poorly.", "At Sc and Ru, a coarser mesh of k-points may change the gradient by up to a quarter, or by 0.04 × 10²¹ V/m² where it is small.", "The remaining notes are on the crystal's structure and ground state.", "Learned potentials relaxed some other structures of this formula and put them higher, and DFT didn't calculate them, so one may still be lower."]}, "run_times": {"this_property": ["r²SCAN single point with electric field gradients (4 atoms, 13,824 k-points): 11 s on 16 vCPUs (AMD EPYC).", "r²SCAN single point with electric field gradients (4 atoms, 5,408 k-points): 16 s on 4 vCPUs (AMD EPYC).", "r²SCAN single point (4 atoms, 2,744 k-points): 15 s on 4 vCPUs (AMD EPYC).", "Together these used 5.0 vCPU-minutes."]}}